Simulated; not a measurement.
{"title": "Si in place of In, by its depth in InAs(110)", "sort": "surface segregation", "process": "epitaxy on InAs from the vapour, or its doping, pretreatment or contamination", "equation": "Si (deep) + In (shallow) → Si (shallow) + In (deep)", "surface": "InAs(110): unreconstructed, and the face of cleavage rather than the usual one of growth. It is clean.", "series": [{"series": "surface segregation, as the crystal changes (dopant: Si; its sublattice: cation sites; face: (110); cover: none)", "what_changes": "the crystal", "here": "InAs"}, {"series": "surface segregation, as the dopant changes (its sublattice: cation sites; crystal: InAs; face: (110); cover: none)", "what_changes": "the dopant", "here": "Si"}, {"series": "surface segregation, as its sublattice changes (dopant: Si; crystal: InAs; face: (110); cover: none)", "what_changes": "its sublattice", "here": "cation sites"}, {"series": "surface segregation, as the face changes (dopant: Si; its sublattice: cation sites; crystal: InAs; cover: none)", "what_changes": "the face", "here": "(110)"}], "method": {"slab": "The slab has 9 atomic layers, and was built at the bulk's r²SCAN+rVV10 lattice constants. Its lowest layer is held, as is the underside's ending of H. The top's reconstruction and cover were chosen, and weren't tested against others. The dopant was relaxed from the lattice's sites, and from those with four neighbours in the lattice also with one bond stretched. No other form, such as an interstitial, was searched for. For this record DFT relaxed all but the 24 held atoms of the slab's 120 (In₅₃SiAs₅₄H₁₂), in a periodic cell of 12.90 by 12.17 Å at 90° (1.57 nm²) that is 32.5 Å high.", "dft": "Plane-wave PAW DFT in our DFT code, with a cutoff of 510 eV (around which the plane waves fade out), a 2×2 mesh of k-points shifted from Γ by 0.5 and 0.5 of a step, Gaussian smearing of 0.02 eV and a dipole correction. Structures were converged on r²SCAN+rVV10's own forces, to 0.03 eV/Å unless a doubt says otherwise, by our optimiser, in which a learned potential only chooses the next point. Each energy is then a single point with a search for lower electronic states, magnetic ones included. The values in HSE06-D3(BJ), rev-vdW-DF2 and RPBE are such single points on r²SCAN+rVV10's structures, and not those methods' own minima or saddles. RPBE has no dispersion term, so can put a state that dispersion binds, as it does a large adsorbed molecule, far too high. The values on a finer k-mesh are single points on the same structures.", "search": "Each slab was relaxed by DFT from the built lattice, with no search for rebuilt forms, so a lower form may exist.", "warnings": "The optimiser's points go through the program's interface for dynamics, which can warn of a trajectory's energy whenever the search jumps to an unrelated structure. A real change of electronic state at a given structure shows against its single point, and is then listed as a doubt."}, "known_errors": ["This sort of step missed our check against measurements. Against 6 measured segregation enthalpies on Si(001) and Ge(001), r²SCAN+rVV10 was off by 0.29 eV on average (53% of their mean size), and too low in 4. On the same structures the error was 0.30 eV (53%) in HSE06-D3(BJ), 0.26 eV (47%) in rev-vdW-DF2, 0.28 eV (51%) in RPBE. Of 9 differences over 0.3 eV between those cases, r²SCAN+rVV10 had the right sign in 8, and was off by 0.39 eV (72%) on average. The references are all one laboratory's, from growth that may not have reached equilibrium, and no compound was checked.", "On our structures, mostly of non-metals, VASP's single points repeated 133 of r²SCAN+rVV10's barriers to 0.008 eV on average (1% of their mean size), and 159 reaction energies to 0.012 eV (1%). A finer k-mesh moved such values by under 0.01 eV on average (under 1%), and by 0.17 eV at most.", "Segregation energies can depend more on the k-mesh than that average, where the dopant gives a carrier. A dopant can also give its carrier to the surface's own states, and its energy then needn't have levelled off by the deep reference's layer.", "Energies are electronic ones, extrapolated to no smearing, with no zero-point, thermal or entropy terms and no spin–orbit coupling. They hold for this slab and coverage, and the slab's size wasn't varied for this case."], "doubts": ["Some of these results are doubtful; see the notes after them."], "values": [{"quantity": "segregation energy to the top atomic layer", "definition": "The neutral slab's energy with the Si atom there, less that with it in the sixth atomic layer, so it's negative where the shallower site is favoured. There is one Si atom to 157 Å² of the face, so neither state is the dilute bulk's. A state whose carrier was spread out was also relaxed from the structure and moments of one in which it's trapped.", "eV": {"r²SCAN+rVV10": -0.53, "HSE06-D3(BJ)": -0.64, "rev-vdW-DF2": -0.17, "RPBE": -0.22, "r²SCAN+rVV10 on a finer k-mesh": -0.36}, "agreement": "The slab's 3 methods with dispersion agree on the sign, and span 0.47 eV, or 89% of r²SCAN+rVV10's value. RPBE, without dispersion, has the same sign as r²SCAN+rVV10."}, {"quantity": "segregation energy to the second atomic layer", "definition": "As for the value before, at this site.", "eV": {"r²SCAN+rVV10": -0.35, "HSE06-D3(BJ)": -0.39, "rev-vdW-DF2": -0.14, "RPBE": -0.17, "r²SCAN+rVV10 on a finer k-mesh": -0.2}, "agreement": "The slab's 3 methods with dispersion agree on the sign, and span 0.25 eV, or 71% of r²SCAN+rVV10's value. RPBE, without dispersion, has the same sign as r²SCAN+rVV10."}, {"quantity": "segregation energy to the third atomic layer", "definition": "As for the value before, at this site.", "eV": {"r²SCAN+rVV10": -0.18, "HSE06-D3(BJ)": -0.18, "rev-vdW-DF2": -0.06, "RPBE": -0.11, "r²SCAN+rVV10 on a finer k-mesh": -0.03}, "agreement": "The slab's 3 methods with dispersion agree on the sign, and span 0.12 eV, or 67% of r²SCAN+rVV10's value. RPBE, without dispersion, has the same sign as r²SCAN+rVV10."}, {"quantity": "segregation energy to the fourth atomic layer", "definition": "As for the value before, at this site.", "eV": {"r²SCAN+rVV10": -0.03, "HSE06-D3(BJ)": -0.04, "rev-vdW-DF2": -0.03, "RPBE": -0.02, "r²SCAN+rVV10 on a finer k-mesh": -0.04}, "agreement": "The slab's 3 methods with dispersion agree on the sign, and span 0.01 eV."}], "notes": ["HSE06-D3(BJ)'s values are less sure, since the program warned of the state “Si in the fourth atomic layer” and the state “Si in the sixth atomic layer” (gap may close)."], "states": {"about": "All of these are r²SCAN+rVV10's, unless a key names another method. An atom's number is its place in the cell, and a bonded neighbour is any atom within about 1.3 times the sum of the covalent radii, which at a saddle can be a mere contact. Atoms' moments are Hirshfeld's. A slab's gap and edges are those of the whole thin slab at its k-points, surface states and underside included, so they aren't the material's own. Those points omit Γ, so they can overstate even the slab's gap, and serve only to compare states. The dipole is the whole cell's, and is positive where its positive end is on top.", "each": [{"state": "Si in the top atomic layer", "formula": "In₅₃SiAs₅₄H₁₂", "forms_relaxed_by_dft": 1, "bonded_neighbours_Å": {"Si8": "As20 2.37, As4 2.39, As5 2.39"}, "bader_charges_e": {"Si8": 0.79}, "moments_muB": {"cell": 1.0, "Si8": 0.53}, "gap_eV": {"r²SCAN+rVV10": 0.95, "HSE06-D3(BJ)": 1.2}, "band_edges_from_the_vacuum_eV": {"r²SCAN+rVV10": {"highest_filled": -4.83, "lowest_empty": -3.88}, "HSE06-D3(BJ)": {"highest_filled": -4.92, "lowest_empty": -3.73}}, "dipole_e_Å": 0.07, "positions_Å": "As4 2.41 4.49 24.76; As5 6.20 4.49 24.76; Si8 4.30 5.86 24.27; As20 4.30 7.40 22.47"}, {"state": "Si in the second atomic layer", "formula": "In₅₃SiAs₅₄H₁₂", "forms_relaxed_by_dft": 2, "bonded_neighbours_Å": {"Si16": "As4 2.32, As13 2.41, As28 2.41, As14 2.43"}, "bader_charges_e": {"Si16": 1.14}, "moments_muB": {"cell": 1.0, "In7": 0.45}, "gap_eV": {"r²SCAN+rVV10": 0.54, "HSE06-D3(BJ)": 0.71}, "band_edges_from_the_vacuum_eV": {"r²SCAN+rVV10": {"highest_filled": -4.41, "lowest_empty": -3.87}, "HSE06-D3(BJ)": {"highest_filled": -4.41, "lowest_empty": -3.7}}, "dipole_e_Å": 0.02, "positions_Å": "As4 2.13 4.00 24.48; As13 0.15 1.59 22.34; As14 4.14 1.57 22.31; Si16 2.15 2.95 22.40; As28 2.14 4.35 20.43"}, {"state": "Si in the third atomic layer", "formula": "In₅₃SiAs₅₄H₁₂", "forms_relaxed_by_dft": 2, "bonded_neighbours_Å": {"Si32": "As20 2.38, As44 2.41, As29 2.42, As28 2.42"}, "bader_charges_e": {"Si32": 1.07}, "moments_muB": {"cell": 1.0, "In8": 0.4}, "gap_eV": {"r²SCAN+rVV10": 0.43, "HSE06-D3(BJ)": 0.57}, "band_edges_from_the_vacuum_eV": {"r²SCAN+rVV10": {"highest_filled": -4.4, "lowest_empty": -3.97}, "HSE06-D3(BJ)": {"highest_filled": -4.38, "lowest_empty": -3.81}}, "dipole_e_Å": -0.1, "positions_Å": "As20 4.30 7.31 22.25; As28 2.33 4.59 20.33; As29 6.27 4.59 20.33; Si32 4.30 6.00 20.26; As44 4.30 7.37 18.27"}, {"state": "Si in the fourth atomic layer", "formula": "In₅₃SiAs₅₄H₁₂", "forms_relaxed_by_dft": 3, "bonded_neighbours_Å": {"Si40": "As28 2.42, As52 2.42, As38 2.42, As37 2.42"}, "bader_charges_e": {"Si40": 1.0}, "moments_muB": {"cell": 0.59}, "gap_eV": {"r²SCAN+rVV10": 0.02, "HSE06-D3(BJ)": 0.09}, "dipole_e_Å": 0.14, "positions_Å": "As28 2.15 4.32 20.15; As37 0.16 1.55 18.15; As38 4.14 1.55 18.15; Si40 2.15 2.94 18.16; As52 2.15 4.33 16.18"}, {"state": "Si in the sixth atomic layer", "formula": "In₅₃SiAs₅₄H₁₂", "forms_relaxed_by_dft": 3, "bonded_neighbours_Å": {"Si64": "As52 2.42, As62 2.43, As61 2.43, As76 2.43"}, "bader_charges_e": {"Si64": 0.97}, "moments_muB": {"cell": 0.79}, "gap_eV": {"r²SCAN+rVV10": 0.04, "HSE06-D3(BJ)": 0.1}, "dipole_e_Å": 0.01, "positions_Å": "As52 2.15 4.32 15.82; As61 0.16 1.54 13.87; As62 4.14 1.54 13.87; Si64 2.15 2.93 13.84; As76 2.15 4.33 11.84"}]}, "notes_on_the_results": {"doubts": ["In the deep reference the dopant's carrier is spread out, while with the dopant in some shallower sites it's trapped on one other atom. Those values include that trapping, which a hybrid tends to favour.", "The repeat by r²SCAN+rVV10 on a finer k-mesh moves the segregation energy to the top atomic layer and segregation energy to the second atomic layer by over 0.15 eV."]}, "run_times": ["r²SCAN+rVV10 relaxation in our DFT code, with the learned potential PET-MAD choosing the steps, 11 runs (120 atoms): 318 to 1,479 s each on 32 vCPUs (AMD EPYC, Intel Xeon).", "r²SCAN+rVV10 single point in our DFT code, with a search for lower electronic states, 11 runs (120 atoms): 235 to 1,918 s each on 32 vCPUs (AMD EPYC, Intel Xeon).", "rev-vdW-DF2 single point in our DFT code, with a search for lower electronic states, 5 runs (120 atoms): 167 to 491 s each on 32 vCPUs (AMD EPYC, Intel Xeon).", "RPBE single point in our DFT code, with a search for lower electronic states, 5 runs (120 atoms): 204 to 593 s each on 32 vCPUs (AMD EPYC, Intel Xeon).", "HSE06-D3(BJ) single point in our DFT code, with a search for lower electronic states, 5 runs (120 atoms): 43 to 46 s each on one H100.", "r²SCAN+rVV10 single point in our DFT code, with a search for lower electronic states, 5 runs (120 atoms): 442 to 1,039 s each on 60 vCPUs (AMD EPYC)."]}